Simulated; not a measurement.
{"formula": "Ba4Mg(CN2)4F2", "space_group": "P2_1/c", "property": "Seebeck coefficient against doping and temperature", "of": {"carriers": "electrons"}, "method": {"name": "Boltzmann equation at a constant relaxation time, on r²SCAN's bands with spin–orbit coupling", "program": "The DFT code and BoltzTraP2 26.3.1", "known_error": "In our only tests with gaps over 1 eV in r²SCAN, on three oxides and TiCoSb, whose gaps reach 2.2 eV, it fell short of all 14 measured coefficients, typically by a third. Our checks add no k-points between the lines that a note describes, so a value can occasionally be off by several times what they show, above all where many bands cross near an edge, as in a supercell."}, "notes": ["Each mass is that of one parabolic band with as many electrons and the same conductivity or Seebeck coefficient.", "The values without an axis are for grains of all orientations side by side. In so low a symmetry the axes are the conductivity's principal ones, which are found anew at each doping and temperature.", "While one sign of carrier conducts, the coefficient depends on how the relaxation time changes with energy, and not on its length. The second set of values has scattering in proportion to the density of states, which in doped crystals missed measurements by more, nearly always falling short, and sometimes had the wrong sign.", "The highest power factor is sought among the dopings of 10¹⁷ to 10²¹ per cm³ that give the coefficient the carriers' own sign, and leave the Fermi level within 0.5 eV of the gap.", "Doping only moves the Fermi level in the static crystal's bands, which is crude at 10²¹ per cm³. Phonon drag and polarons are left out, and whether the crystal can be so doped or so heated isn't calculated.", "The remaining notes are on the crystal's structure and ground state.", "The gap in r²SCAN is typically 20 to 30% too narrow, by our tests."], "values": {"net_doping_per_cm3": [1e+18, 1e+19, 1e+20, 1e+21], "seebeck_coefficient_microvolt_per_K": {"300 K": [-613, -416, -224, -76], "600 K": [-706, -508, -312, -130], "900 K": [-753, -555, -357, -166]}, "seebeck_coefficient_with_scattering_by_density_of_states_microvolt_per_K": {"300 K": [-554, -357, -164, -11], "600 K": [-646, -448, -252, -76], "900 K": [-705, -507, -310, -126]}, "seebeck_coefficient_by_axis_microvolt_per_K": {"best conducting": {"300 K": [-599, -401, -206, -39], "600 K": [-676, -478, -281, -131], "900 K": [-756, -558, -360, -169]}, "second": {"300 K": [-618, -420, -229, -77], "600 K": [-709, -511, -315, -110], "900 K": [-731, -533, -337, -176]}, "third": {"300 K": [-650, -453, -268, -130], "600 K": [-755, -557, -360, -151], "900 K": [-777, -579, -379, -148]}}, "conductivity_over_relaxation_time_1e18_per_ohm_m_s": {"300 K": [0.014, 0.14, 1.3, 8.7], "600 K": [0.0088, 0.087, 0.85, 6.5], "900 K": [0.0062, 0.062, 0.61, 5.1]}, "conductivity_over_relaxation_time_by_axis_1e18_per_ohm_m_s": {"best conducting": {"300 K": [0.021, 0.21, 2.0, 9.8], "600 K": [0.011, 0.11, 1.0, 7.1], "900 K": [0.0068, 0.068, 0.67, 5.6]}, "second": {"300 K": [0.015, 0.15, 1.4, 9.7], "600 K": [0.0095, 0.094, 0.92, 6.7], "900 K": [0.0067, 0.067, 0.65, 5.3]}, "third": {"300 K": [0.0066, 0.066, 0.65, 6.6], "600 K": [0.0061, 0.061, 0.6, 5.7], "900 K": [0.0051, 0.051, 0.51, 4.4]}}, "fermi_level_above_the_conduction_band_bottom_eV": {"300 K": [-0.12, -0.06, 0.0, 0.1], "600 K": [-0.32, -0.2, -0.08, 0.07], "900 K": [-0.53, -0.35, -0.17, 0.02]}, "conductivity_mass_in_electron_masses": {"300 K": [2.0, 2.0, 2.1, 3.2], "600 K": [3.2, 3.2, 3.3, 4.3], "900 K": [4.5, 4.6, 4.6, 5.5]}, "seebeck_mass_in_electron_masses": {"300 K": [2.5, 2.5, 2.5, 2.6], "600 K": [2.6, 2.6, 2.6, 2.5], "900 K": [2.5, 2.5, 2.5, 2.4]}, "highest_power_factor_over_relaxation_time_1e10_W_per_m_K2_s": {"300 K": 7.5, "600 K": 12, "900 K": 14}, "doping_at_that_power_factor_per_cm3": {"300 K": 2e+20, "600 K": 5e+20, "900 K": 8e+20}, "seebeck_coefficient_at_that_power_factor_microvolt_per_K": {"300 K": -159, "600 K": -181, "900 K": -187}, "gap_of_these_bands_eV": 4.18}, "structure": {"cell": {"a": 8.393, "b": 8.571, "c": 8.431, "beta": 109.19}, "sites": [["Ba", "4e", 0.2571, 0.1731, 0.7578], ["Ba", "4e", 0.2884, 0.6673, 0.9124], ["Mg", "2a", 0, 0, 0], ["C", "4e", 0.0068, 0.6439, 0.1446], ["C", "4e", 0.4242, 0.0552, 0.1597], ["N", "4e", 0.0014, 0.0427, 0.2555], ["N", "4e", 0.0136, 0.7481, 0.0473], ["N", "4e", 0.2821, 0.0024, 0.0897], ["N", "4e", 0.4362, 0.6122, 0.2674], ["F", "4e", 0.3707, 0.1298, 0.4981]], "relaxed_in": "r²SCAN", "starting_structure": "a calculated one from the Materials Project"}, "ground_state": {"method": "r²SCAN", "program": "dft", "energy_above_hull_meV_per_atom": 0, "magnetic_order": "none"}, "notes_on_the_results": {"notes": ["The bands have a gap of 4.18 eV, against a gap of 4.18 eV without spin–orbit coupling.", "Within 0.3 eV of their bottom, the conduction bands have minima at a point near k = (0.27, 0, −0.15) (2 valleys), at the zone-boundary point k = (0.5, 0, 0) (one valley, 0.11 eV higher) and at the zone-boundary point k = (0.5, 0, 0) (one valley, 0.21 eV higher). Here k is in the reciprocal axes of the conventional cell. Valleys with a barrier of under 15 meV between them count as one. Where two bands cross, the interpolation can make the crossing look like a valley.", "The sums count the calculated bands' states within 1.2 eV of the band edges, with BoltzTraP2's limit on the Fermi function's argument (fd._FD_XMAX) set to 60. For the second set, our script finds the mean squared velocity at each energy in bins of 0.005 meV, on up to eight randomly shifted k-meshes.", "BoltzTraP2 interpolated the bands from 294 k-points that symmetry leaves distinct, and misses further points near the edges by about 1 meV. The crystal's lattice planes lie up to 8.6 Å apart, so each k-point near a band edge was put on a line of 12 across the zone, at right angles to those planes. As a check, the sums were repeated with lines of half as many, and with a Fourier series that is smoother from one line to the next, each time with other random shifts. That changes the given tables of Seebeck coefficients and conductivities by 3% or less, with a coefficient's size taken as at least 86 μV/K and at most 500."]}, "run_times": {"this_property": ["r²SCAN+SOC single point with band energies, 2 runs (38 atoms, 3×3×3 k-mesh): 44 s (bands at 26 k-points) and 2.7 min (bands at 101 k-points) on 16 vCPUs (AMD EPYC).", "r²SCAN+SOC single point with band energies, 2 runs (38 atoms, 3×3×3 k-mesh): 3.4 min (bands at 102 k-points) and 5.0 min (bands at 103 k-points) on 16 vCPUs (Intel Xeon).", "BoltzTraP2, band interpolation and Boltzmann transport, 3 runs (38 atoms, 24 bands): from 19 s to 21 s (both of those: 294 irreducible k-points) on 4 vCPUs (Intel Xeon), summing to 60 s.", "BoltzTraP2, band interpolation and search for valleys (38 atoms, 24 bands, 95 irreducible k-points): 2 s on 4 vCPUs (AMD EPYC).", "Together these used 3.2 vCPU-hours."]}}